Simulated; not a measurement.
{"material": "amorphous SiO₂/largely crystalline HfO₂ with an oxide layer of 75% Ti and 25% Li", "family": "dipole layers between amorphous silica and largely crystalline hafnia", "design": {"dopant": "Li", "codopant": "Ti", "share": 75}, "added_cations_1e14_per_cm2": {"Li": 1.81, "Ti": 5.44}, "method": "Learned potentials made this structure. NEP89 quenched the two films, and PET-MAD relaxed them, and then, with every mass set to 25 u, melted the middle of the stack at 5000 K, held it at 3200 K for 4.5 ps, cooled it to 1400 K in 9 ps and then to 100 K, and relaxed it. r²SCAN at 500 eV (PAW, Γ point, dipole correction) then relaxed it for up to 12 steps, towards 0.12 eV/Å. Atoms tagged 0 stayed where the potentials put them, and those tagged 2 moved as one body. The undoped stacks' and crystalline oxides' values were calculated beforehand in the DFT code, with the same PAW files. A threshold shift is the vacuum step of a blank, which is the same stack with a layer of HfO₂, less this stack's.", "check_against_measurements": "This method missed its check: for six elements, differences between mean shifts were 0.32 V off, where 0.25 was allowed and predicting no change gives 0.44. That supports a large change's direction, and not its size. The other quantities are unchecked. No measured shift was compared for Li. Measured with Ti alone, in other stacks: about +0.25 V for 1 nm of its oxide (Maeng et al., Applied Physics Letters 96, 082905, 2010).", "limits": "There is no silicon channel, gate metal or fixed charge, and the layer was put at the interface by hand. The potentials have no explicit long-range electrostatics. PET-MAD's energies favour large dipoles more than r²SCAN's do, so it probably exaggerates differences between layers. The slab's free faces can set its gap. The melt's height is fixed by an assumed volume for each oxide, which the added thickness mostly repeats.", "note": "This is one small glass. Its step scatters from glass to glass by 0.6 to 1.2 V, depending on the layer, so only the mean of many is a prediction. A state's shares are as the DFT code divides it among the atoms, and another division would give other shares.", "zero_of_the_shifts": "The blank only adds HfO₂ to HfO₂, which should shift nothing, yet its vacuum step lies 0.26 ± 0.05 V from that of the stack with no layer, for an unknown cause. So the zero of these shifts is unsure by about that much, and those from the blank were mostly more negative than the measured ones.", "threshold_shift_of_all_cells_V": {"mean": -0.454, "standard_error": 0.077, "cells": 128, "mean_from_the_stack_with_no_layer": -0.189}, "r2SCAN": {"vacuum_step_hafnia_less_silica_eV": 1.609, "slab_gap_eV": 1.82, "highest_filled_state_shares": {"O": 0.95, "Si": 0.0, "Hf": 0.05, "Ti": 0.0, "Li": 0.0}, "lowest_empty_state_shares": {"O": 0.21, "Si": 0.02, "Hf": 0.0, "Ti": 0.76, "Li": 0.0}, "threshold_shift_V": -3.471, "largest_force_left_eV_per_angstrom": 0.099, "dopants": {"Li": {"effective_coordination_number": 4.28, "oxygen_bond_angstrom": 2.129, "share_of_its_oxygens_on_Si": 0.56, "share_of_its_oxygens_on_Hf": 0.33}, "Ti": {"effective_coordination_number": 4.64, "oxygen_bond_angstrom": 1.883, "share_of_its_oxygens_on_Si": 0.44, "share_of_its_oxygens_on_Hf": 0.6}}, "Si_O_Si_bridges": 41, "oxygens_on_one_Si": 14, "O_O_bonds": 0}, "structure_from_the_learned_potentials": {"cell_angstrom": [10.5, 10.5, 28.0], "elements": "O O O O Si O Si O O O O O Si O O Si Si Si O Si Si O O O Si O Si O O Si O O O Si O O O O O Si Si O O Si O O O O O Si Si O O O O O O Si Si O Si O O O Si Si O O Si O O Si O Hf Hf O O O O O O O O O O O O Hf O O Hf Hf O O O Hf Hf O O Hf O Hf Hf O Hf Hf Hf Hf O O Hf O Hf O O O O O O O O O O Hf O O O O Hf Hf Hf Hf O O O O Hf O Hf O O Hf O O O O Ti O Ti O O O O Ti O Ti Li O Li Ti O O Ti O O", "tags": "010011110010000101000110111100010010000011101100100010111111000110101101212112222211122112221222111211121121112222121111211121222112122222212111111111111111111111111", "positions_angstrom": [[7.958, 3.794, 7.389], [6.039, 8.396, 9.766], [5.118, 6.359, 5.089], [9.864, 5.05, 5.838], [2.852, 9.825, 9.229], [0.748, 2.883, 9.494], [3.057, 4.84, 10.652], [6.004, 10.125, 11.797], [9.252, 0.925, 7.54], [0.346, 1.408, 5.407], [4.659, 4.989, 10.941], [6.62, 9.999, 7.403], [1.799, 3.466, 8.351], [5.679, 4.941, 7.178], [5.818, 0.955, 5.23], [1.84, 7.579, 10.745], [1.825, 1.175, 6.085], [5.914, 8.56, 11.417], [1.164, 7.209, 6.296], [4.845, 2.131, 5.781], [5.746, 4.946, 5.545], [6.404, 3.914, 9.409], [5.919, 2.616, 11.512], [1.703, 10.051, 6.09], [0.942, 1.411, 10.184], [3.694, 6.057, 13.719], [7.998, 6.437, 11.635], [7.145, 5.053, 11.655], [5.318, 7.782, 7.419], [0.31, 5.913, 6.87], [3.46, 8.271, 5.744], [2.252, 4.441, 11.971], [8.858, 8.914, 8.569], [5.643, 9.071, 8.352], [2.729, 4.831, 15.623], [2.117, 8.838, 8.169], [7.311, 4.863, 5.08], [4.976, 3.59, 5.029], [1.847, 2.175, 7.373], [2.095, 8.552, 6.571], [9.523, 7.518, 9.183], [10.101, 1.26, 14.4], [7.714, 0.641, 9.764], [9.296, 1.217, 5.911], [7.772, 1.467, 17.561], [3.078, 3.917, 9.26], [4.357, 10.012, 8.67], [9.771, 6.56, 7.895], [8.482, 6.693, 10.105], [6.4, 3.652, 7.862], [5.002, 7.804, 5.819], [8.697, 2.614, 5.335], [0.35, 7.719, 10.12], [8.28, 0.032, 5.361], [10.271, 0.339, 9.83], [8.644, 6.453, 15.36], [2.612, 6.313, 10.039], [8.983, 0.058, 8.893], [9.686, 6.785, 14.182], [2.67, 8.962, 10.561], [6.719, 10.214, 5.766], [3.318, 1.574, 5.507], [5.481, 2.404, 7.291], [1.137, 1.478, 11.761], [8.531, 1.611, 14.205], [8.514, 4.124, 5.892], [2.296, 0.786, 9.502], [6.064, 8.851, 5.141], [6.026, 4.125, 10.969], [7.138, 7.741, 12.048], [1.253, 4.799, 7.602], [3.468, 7.55, 13.096], [6.368, 2.345, 21.148], [4.29, 9.424, 18.694], [7.833, 2.343, 22.54], [8.542, 9.107, 16.52], [5.272, 2.542, 17.353], [1.115, 5.846, 21.151], [1.115, 9.35, 21.147], [1.118, 2.349, 21.157], [9.091, 9.359, 20.95], [3.879, 7.599, 22.906], [7.683, 6.71, 18.395], [5.077, 0.669, 19.303], [2.568, 8.192, 18.85], [6.685, 4.091, 22.97], [3.842, 9.36, 20.951], [1.558, 1.443, 13.67], [5.266, 3.71, 15.126], [3.877, 4.097, 22.917], [5.255, 7.594, 21.441], [7.837, 5.842, 22.539], [9.179, 6.339, 12.694], [1.44, 7.598, 22.959], [9.093, 2.346, 20.958], [5.249, 0.596, 21.44], [9.322, 2.326, 18.742], [3.478, 8.663, 14.23], [5.224, 7.666, 19.365], [10.499, 0.599, 21.442], [4.11, 6.093, 17.559], [6.953, 3.348, 16.644], [1.055, 9.618, 18.765], [6.69, 7.594, 22.966], [2.123, 6.387, 18.055], [4.644, 5.627, 15.607], [7.838, 9.347, 22.536], [5.744, 5.83, 18.772], [3.615, 9.626, 16.736], [2.916, 2.091, 16.681], [2.587, 5.846, 22.536], [6.364, 9.345, 21.151], [2.586, 2.347, 22.545], [9.125, 4.098, 22.914], [2.05, 7.34, 16.321], [1.433, 0.596, 22.969], [8.15, 4.025, 18.138], [6.362, 5.337, 16.804], [1.324, 10.123, 14.504], [5.158, 4.04, 19.373], [9.124, 0.595, 22.915], [0.136, 7.405, 19.159], [2.579, 0.377, 18.866], [9.463, 5.725, 18.759], [6.682, 0.596, 22.965], [8.092, 0.184, 14.884], [3.875, 0.599, 22.913], [1.437, 4.1, 22.971], [0.002, 7.599, 21.438], [3.821, 2.348, 18.741], [7.34, 7.441, 16.511], [0.001, 4.095, 21.445], [6.138, 9.169, 17.337], [9.092, 5.848, 20.954], [9.129, 7.6, 22.907], [3.845, 5.844, 20.954], [2.586, 9.35, 22.535], [3.842, 2.351, 20.959], [5.249, 4.092, 21.445], [10.303, 4.015, 19.428], [6.366, 5.842, 21.154], [1.454, 3.564, 16.752], [5.729, 7.335, 15.314], [7.989, 2.888, 14.978], [0.629, 9.61, 16.793], [2.511, 4.013, 18.403], [6.96, 1.113, 11.386], [8.185, 1.525, 12.61], [2.31, 9.005, 15.727], [5.715, 0.7, 15.574], [0.438, 5.399, 17.352], [10.459, 2.384, 17.167], [0.584, 5.965, 14.272], [9.947, 9.88, 15.273], [10.291, 0.587, 19.332], [7.13, 0.028, 16.616], [4.905, 6.128, 8.616], [9.911, 8.404, 14.23], [4.97, 9.175, 15.394], [1.96, 4.92, 13.873], [4.586, 7.862, 11.963], [1.248, 3.304, 14.431], [4.419, 2.043, 15.529], [3.494, 1.614, 14.024], [1.998, 7.382, 12.345]]}, "structure_after_r2SCAN": {"cell_angstrom": [10.5, 10.5, 28.0], "elements": "O O O O Si O Si O O O O O Si O O Si Si Si O Si Si O O O Si O Si O O Si O O O Si O O O O O Si Si O O Si O O O O O Si Si O O O O O O Si Si O Si O O O Si Si O O Si O O Si O Hf Hf O O O O O O O O O O O O Hf O O Hf Hf O O O Hf Hf O O Hf O Hf Hf O Hf Hf Hf Hf O O Hf O Hf O O O O O O O O O O Hf O O O O Hf Hf Hf Hf O O O O Hf O Hf O O Hf O O O O Ti O Ti O O O O Ti O Ti Li O Li Ti O O Ti O O", "tags": "010011110010000101000110111100010010000011101100100010111111000110101101212112222211122112221222111211121121112222121111211121222112122222212111111111111111111111111", "positions_angstrom": [[7.958, 3.794, 7.389], [6.053, 8.34, 9.733], [5.118, 6.359, 5.089], [9.864, 5.05, 5.838], [2.853, 9.812, 9.237], [0.755, 2.878, 9.491], [3.104, 4.825, 10.57], [5.944, 10.083, 11.737], [9.252, 0.925, 7.54], [0.346, 1.408, 5.407], [4.721, 5.034, 10.761], [6.62, 9.999, 7.403], [1.799, 3.466, 8.351], [5.679, 4.941, 7.178], [5.818, 0.955, 5.23], [1.85, 7.545, 10.738], [1.825, 1.175, 6.085], [5.938, 8.507, 11.398], [1.164, 7.209, 6.296], [4.845, 2.131, 5.781], [5.746, 4.946, 5.545], [6.488, 3.866, 9.409], [5.916, 2.624, 11.519], [1.703, 10.051, 6.09], [0.952, 1.4, 10.178], [3.792, 5.892, 13.629], [8.034, 6.422, 11.622], [7.135, 5.07, 11.654], [5.318, 7.782, 7.419], [0.31, 5.913, 6.87], [3.46, 8.271, 5.744], [2.372, 4.329, 11.882], [8.858, 8.914, 8.569], [5.643, 9.071, 8.352], [2.872, 4.584, 15.515], [2.117, 8.838, 8.169], [7.311, 4.863, 5.08], [4.976, 3.59, 5.029], [1.847, 2.175, 7.373], [2.095, 8.552, 6.571], [9.523, 7.515, 9.188], [10.214, 1.017, 14.236], [7.676, 0.615, 9.728], [9.296, 1.217, 5.911], [7.913, 1.229, 17.436], [3.111, 3.886, 9.195], [4.357, 10.012, 8.67], [9.771, 6.56, 7.895], [8.468, 6.674, 10.071], [6.4, 3.652, 7.862], [5.002, 7.804, 5.819], [8.697, 2.614, 5.335], [0.35, 7.714, 10.12], [8.28, 0.032, 5.361], [10.258, 0.351, 9.826], [8.796, 6.269, 15.258], [2.584, 6.282, 9.984], [8.972, 0.057, 8.899], [9.833, 6.62, 14.094], [2.675, 8.939, 10.558], [6.719, 10.214, 5.766], [3.318, 1.574, 5.507], [5.481, 2.404, 7.291], [1.203, 1.417, 11.734], [8.648, 1.385, 14.11], [8.514, 4.124, 5.892], [2.285, 0.771, 9.457], [6.064, 8.851, 5.141], [6.051, 4.117, 10.954], [7.215, 7.761, 12.025], [1.253, 4.799, 7.602], [3.556, 7.384, 13.036], [6.569, 2.061, 21.013], [4.487, 9.148, 18.597], [8.033, 2.059, 22.406], [8.689, 8.889, 16.396], [5.413, 2.28, 17.195], [1.315, 5.562, 21.017], [1.316, 9.066, 21.013], [1.318, 2.065, 21.023], [9.291, 9.075, 20.816], [4.08, 7.315, 22.772], [7.867, 6.442, 18.273], [5.283, 0.394, 19.159], [2.759, 7.928, 18.728], [6.886, 3.807, 22.835], [4.043, 9.076, 20.817], [1.72, 1.259, 13.62], [5.407, 3.492, 14.993], [4.078, 3.813, 22.783], [5.456, 7.31, 21.307], [8.038, 5.558, 22.405], [9.266, 6.252, 12.6], [1.641, 7.314, 22.825], [9.294, 2.062, 20.824], [5.45, 0.312, 21.305], [9.485, 2.043, 18.628], [3.636, 8.51, 14.141], [5.417, 7.394, 19.228], [10.7, 0.315, 21.308], [4.259, 5.794, 17.463], [7.101, 3.113, 16.554], [1.242, 9.356, 18.677], [6.891, 7.31, 22.831], [2.274, 6.148, 17.936], [4.79, 5.398, 15.516], [8.038, 9.063, 22.402], [5.911, 5.55, 18.668], [3.781, 9.39, 16.645], [3.058, 1.818, 16.489], [2.788, 5.562, 22.402], [6.565, 9.061, 21.017], [2.786, 2.063, 22.411], [9.326, 3.814, 22.779], [2.243, 7.091, 16.186], [1.634, 0.312, 22.834], [8.335, 3.771, 18.002], [6.51, 5.098, 16.69], [1.499, 9.963, 14.458], [5.373, 3.742, 19.233], [9.325, 0.311, 22.78], [0.35, 7.109, 19.021], [2.762, 0.121, 18.758], [9.633, 5.442, 18.644], [6.883, 0.312, 22.831], [8.218, -0.047, 14.766], [4.076, 0.315, 22.779], [1.637, 3.816, 22.837], [0.203, 7.315, 21.304], [3.998, 2.055, 18.627], [7.48, 7.218, 16.433], [0.202, 3.811, 21.311], [6.297, 8.914, 17.212], [9.293, 5.564, 20.82], [9.33, 7.316, 22.773], [4.045, 5.56, 20.819], [2.787, 9.066, 22.401], [4.043, 2.067, 20.825], [5.45, 3.808, 21.31], [10.482, 3.722, 19.282], [6.567, 5.558, 21.02], [1.595, 3.287, 16.674], [5.877, 7.096, 15.214], [8.132, 2.673, 14.874], [0.782, 9.344, 16.706], [2.683, 3.683, 18.3], [6.912, 1.075, 11.358], [8.207, 1.349, 12.519], [2.461, 8.791, 15.661], [5.844, 0.445, 15.426], [0.62, 5.123, 17.225], [10.618, 2.075, 17.036], [0.703, 5.762, 14.146], [10.104, 9.68, 15.199], [10.474, 0.32, 19.196], [7.257, -0.202, 16.494], [5.199, 6.226, 8.887], [10.107, 8.225, 14.128], [5.125, 8.942, 15.3], [2.083, 4.698, 13.817], [4.64, 7.703, 11.854], [1.342, 3.092, 14.361], [4.57, 1.821, 15.377], [3.664, 1.461, 13.816], [2.062, 7.303, 12.314]]}, "run_times": ["melt and quench of 2 cells with the learned potential PET-MAD, 64 runs (165 atoms): 2,270 to 5,485 s each on 4 vCPUs (AMD EPYC, Intel Xeon).", "r²SCAN relaxation, 128 runs (165 atoms): 124 to 843 s each on 16 vCPUs (AMD EPYC, Intel Xeon).", "HSE06 single point, 4 runs (165 atoms): 485 to 1,230 s each on 16 vCPUs (AMD EPYC, Intel Xeon)."]}